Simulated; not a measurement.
{"formula": "SrMnPuO6", "space_group": "P-31c", "property": "relaxed structure and formation energy", "method": {"name": "r²SCAN", "program": "dft", "known_error": "On compounds of Pa to Cm in our tests, with or without rVV10, it missed over 50 measured formation enthalpies by 0.07 to 0.08 eV per atom and 147 volumes by 2.2% on average."}, "notes": ["A learned potential took the relaxation's first steps, and DFT finished it. No distortion of lower symmetry was looked for, except any that an order of spins or orbitals brings, so the crystal may be unstable against one.", "The values with spin–orbit coupling rest on a further run, with no atom moved and the spins started along c. All the others leave it out. With Pa to Cm we haven't tested the coupling's effect on the formation energy against measurement, and it can differ much between functionals and between programs.", "The hull is built from a list of measured and predicted phases of these elements, in the same method. Most of those were relaxed by a learned potential and then loosely by DFT, which in a few left the potential's cell as it was.", "In our tests the cohesive energies of 22 transition metals missed by 0.4 eV per atom on average, and a compound carries its elements' errors in proportion.", "In our tests the cohesive energies of Th to Cm missed by up to 1 eV per atom.", "The density takes Pu's mass number as 244.", "Our list of phases has no other structure of this formula, so none was compared.", "A partly filled 5f shell has several states in r²SCAN, and a calculation can end in one that is up to 0.1 eV per atom above the lowest, with another gap and another ranking of the magnetic orders.", "The moments on plutonium are the spins alone, without the orbital moment, which opposes the spin and is usually as large or larger. The real moments on plutonium, and their order, may be quite different, or they may vanish.", "Plutonium has no stable isotope, so this crystal is radioactive.", "r²SCAN can choose the wrong magnetic order, or give one to a crystal that really has none."], "caution": "Some of these results are doubtful; see the notes after them.", "structure": {"cell": {"a": 5.268, "c": 10.683}, "sites": [["Sr", "2b", 0, 0, 0], ["Mn", "2c", "1/3", "2/3", 0.25], ["Pu", "2d", "2/3", "1/3", 0.25], ["O", "12i", 0.0222, 0.382, 0.1498]], "relaxed_in": "r²SCAN", "before_relaxation": {"source": "a calculated one from the Alexandria database", "space_group": "P-31c", "cell": {"a": 5.337, "c": 10.832}, "sites": [["Sr", "2b", 0, 0, 0], ["Mn", "2c", "1/3", "2/3", 0.25], ["Pu", "2d", "2/3", "1/3", 0.25], ["O", "12i", 0.0106, 0.3751, 0.1489]]}}, "values": {"formation_energy_eV_per_atom": -2.62, "energy_above_hull_meV_per_atom": 62, "cohesive_energy_eV_per_atom": 5.43, "band_gap_eV": 0.89, "gap_is_direct": false, "least_direct_gap_eV": 0.91, "density_g_per_cm3": 6.24, "volume_Å3_per_atom": 14.26, "magnetic_order": "ferromagnetic", "kind_of_order_is_decided_in_this_method": false, "net_moment_μB_per_formula_unit": 5.0, "formation_energy_with_spin_orbit_eV_per_atom": -2.678, "band_gap_with_spin_orbit_eV": 0.81, "dimensions_of_bonding": 3, "is_polar": false, "nearest_neighbours_Å": {"Mn–O": 1.9, "Pu–O": 2.06, "Sr–O": 2.53}, "neighbours": {"Sr": "6 O at 2.53 Å [SrO₆ octahedron, angles 84 to 96°]", "Mn": "6 O at 1.90 Å [MnO₆ octahedron, angles 84 to 94°]", "Pu": "6 O at 2.06 Å [PuO₆ octahedron, angles 76 to 95°]", "O": "1 Mn at 1.90 Å, 1 Pu at 2.06 Å and 1 Sr at 2.53 Å"}, "shortest_distances_of_other_pairs_Å": {"Mn–Pu": 3.04}, "lowest_mixture_of_other_formulas": [{"formula": "SrPuO4", "space_group": "Pbcm", "share_of_atoms": 0.667, "formation_energy_eV_per_atom": -3.02, "structure_is_by_analogy": true}, {"formula": "MnO2", "space_group": "P4_2/mnm", "share_of_atoms": 0.333, "formation_energy_eV_per_atom": -2.008, "structure_is_from": "the Materials Project"}], "energy_above_that_mixture_meV_per_atom": 62}, "notes_on_the_results": {"notes": ["Through its 6 O, Sr shares corners with 6 Mn and 6 Pu. Through its 6 O, Mn shares edges with 3 Pu, and corners with 6 Sr. Through its 6 O, Pu shares edges with 3 Mn, and corners with 6 Sr.", "The formation energy is relative to fcc Sr (ferromagnetic in r²SCAN, unlike the real metal; the moments lower that metal by about 8 meV per Sr atom), antiferromagnetic δ-Mn (lower in r²SCAN than its usual form), distorted δ-Pu (not its usual form, antiferromagnetic in r²SCAN, unlike the real metal) and O₂ molecules.", "The magnetic order is undecided, since the lowest states are too close to rank with confidence.", "A distortion to a lower symmetry strains the crystal by up to 0.5% and shifts atoms by up to 0.05 Å, which is averaged out in the structure that is given. Before that averaging, Mn has 6 O (2 at 1.85, 2 at 1.90 and 2 at 1.96 Å); Pu has 6 O (2 at 2.01, 2 at 2.06 and 2 at 2.11 Å).", "The band gap is indirect, from a point near k = (0.31, 0.31, 0.22) to M. Both edges of the gap belong to the majority spin. The least direct gap within one spin lies at M. r²SCAN puts the filled 5f levels of plutonium too high and the empty ones too low, so the real gap may be much wider than r²SCAN's, as it was by 1.5 to 2 eV in our tests of three dioxides. Here k is in the reciprocal axes of the conventional cell."]}, "run_times": {"relaxation_and_ground_state": ["The learned potential PET-OMat, first guess at the structure, which DFT may not use (18 atoms): 10 s on 4 vCPUs (AMD EPYC).", "r²SCAN single point, 20 runs (18 atoms): from 20 s (75 k-points, light settings) to 3.2 min (48 k-points, spin-polarised, light settings) on 4 vCPUs (Intel Xeon), summing to 28 min.", "r²SCAN single point, 54 runs (spin-polarised): from 18 s to 4.5 min (both of those: 36 atoms, 48 k-points, light settings) on 16 vCPUs, summing to 64 min.", "r²SCAN relaxation, 4 runs (spin-polarised): from 1.9 min (18 atoms, 196 k-points, 7 steps) to 14 min (36 atoms, 40 k-points, 10 steps) on 16 vCPUs (Intel Xeon), summing to 26 min.", "r²SCAN single point with band energies, 3 runs (18 atoms, spin-polarised): from 25 s (48 k-points, bands at 18 k-points) to 1.9 min (144 k-points, bands at 152 k-points) on 16 vCPUs (Intel Xeon), summing to 3.2 min.", "r²SCAN+SOC single point with band energies (18 atoms, 48 k-points, bands at 18 k-points): 2.2 min on 16 vCPUs (Intel Xeon).", "Together these used 27 vCPU-hours."]}}